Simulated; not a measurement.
{"formula": "Ag2PuF6", "space_group": "Immm", "property": "magnetic ground state among collinear orders", "method": {"name": "r²SCAN", "program": "dft", "known_error": "On compounds of Ce, Yb and the actinides in our tests, it told rightly whether a magnet has a net moment or is an antiferromagnet in 29 of 41, and gave moments to 30 of 43 that have no magnetic order."}, "notes": ["The moments are spins alone, and a site's is that within a sphere whose radius is about 0.4 of its atom's shortest bond.", "The values with spin–orbit coupling rest on a further run, with no atom moved and the spins started along c. All the others leave it out. A small change in an actinide's spin doesn't show that the coupling matters little.", "A partly filled 5f shell has several states in r²SCAN, and a calculation can end in one that is up to 0.1 eV per atom above the lowest, with another gap and another ranking of the magnetic orders.", "The moments on plutonium are the spins alone, without the orbital moment, which opposes the spin and is usually as large or larger. The real moments on plutonium, and their order, may be quite different, or they may vanish.", "r²SCAN puts the filled 5f levels of plutonium too high and the empty ones too low, so the real gap may be much wider than r²SCAN's, as it was by 1.5 to 2 eV in our tests of three dioxides."], "caution": "Some of these results are doubtful; see the notes after them.", "values": {"magnetic_order": "antiferromagnetic", "kind_of_order_is_decided_in_this_method": false, "net_moment_μB_per_formula_unit": 0.0, "site_moments_μB": {"Pu": [3.56, -3.56]}, "with_spin_orbit": {"sizes_of_spin_moments_μB": {"Pu": 3.41}}, "without_it_on_the_same_k_points": {"sizes_of_spin_moments_μB": {"Pu": 3.56}}, "list_of_orders_from_another_structure_or_filling": [{"order": "the ground state's order (spins opposed in all of the Pu–Pu pairs at 3.98 Å, all at 5.65 Å, none at 6.91 Å and half at 6.93 Å)", "energy_meV_per_magnetic_atom": -81}, {"order": "spins opposed in all of the Pu–Pu pairs at 3.98 Å, none at 5.65 Å, all at 6.91 Å and half at 6.93 Å", "energy_meV_per_magnetic_atom": -4.0}, {"order": "spins opposed in none of the Pu–Pu pairs at 3.98 Å, all at 5.65 Å, all at 6.91 Å and half at 6.93 Å", "energy_meV_per_magnetic_atom": 0.0}, {"order": "parallel spins", "energy_meV_per_magnetic_atom": 0}]}, "structure": {"cell": {"a": 3.968, "b": 5.655, "c": 12.035}, "sites": [["Ag", "4i", 0, 0, 0.3247], ["Pu", "2a", 0, 0, 0], ["F", "4h", 0, 0.2809, 0.5], ["F", "8l", 0, 0.2334, 0.1469]], "relaxed_in": "r²SCAN", "starting_structure": "a guess, made by putting other elements into another crystal's structure, and relaxing or resizing it with learned potentials"}, "ground_state": {"method": "r²SCAN", "program": "dft", "energy_above_hull_meV_per_atom": 13}, "notes_on_the_results": {"notes": ["By their coarse meshes of k-points, the list's energies can be several meV off.", "The crystal lies 13 meV per atom above another structure of this formula, one from our own calculations in space group P-62m.", "The magnetic order is undecided, since the lowest states are too close to rank with confidence. One of them has a net moment of 4.0 μB per formula unit, and the values are for another. Spins are opposed in all of the Pu–Pu pairs at 3.97 Å and in all at 5.65 Å. The spins form alternating (110) layers, 3.2 Å apart.", "This is the lowest state found from five collinear starts. The list's distances and energies, per Pu, are from rougher runs with fewer k-points, on the structure to which parallel spins first relaxed. With the two compared states relaxed and with the full k-points, this state lies 0.4 meV per Pu below parallel spins. The gap depends on the order: in r²SCAN and on the same k-points, another state, with a net moment of 4.0 μB per formula unit, has a gap that is 0.12 eV narrower. The list leaves out further states, from +0.1 up.", "Parallel spins gain 91 meV per Pu by a distortion that changes the crystal's symmetry, to which an opposed order led, and the comparison allows for that. Much of that gain may come from another filling of the f orbitals, and not from the atoms' moves.", "In its magnetic order, a distortion strains the crystal by up to 0.3% and shifts atoms by up to 0.03 Å, which is averaged out in the structure that is given. Before that averaging, Pu has 8 F (4 at 2.21, 2 at 2.32 and 2 at 2.35 Å).", "The list is from before parallel spins gained 91 meV per Pu, so its differences hold much of that gain, and aren't couplings of the spins."]}}